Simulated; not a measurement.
{"formula": "CaCu2O3", "space_group": "Pmmn", "property": "core-level shift in X-ray photoemission", "of": {"line": "Cu 2p", "reference": "copper, in space group 225"}, "method": {"name": "r²SCAN without spin–orbit coupling, with a core electron lifted to the lowest empty level on one atom in a supercell of 96 atoms, and the valence electrons relaxed (ΔSCF). Our own script subtracts the reference crystal's result", "program": "VASP 6.6.1, with our DFT code and pydefect 0.10.1 for a charged supercell's images", "known_error": "Our only tests on magnets were ten lines of Fe, Co, Ni, NiO, Co₃Sn₂S₂, CuBi₂O₄ and VN (to which r²SCAN gives moments), of which divalent Cu's lay 1.9 eV below the measured one with the electron lifted as here, and the others from 0.7 below to 0.4 above, while in ionic oxides without moments most lines were about 1 eV too high."}, "notes": ["Counted from the valence band's top, as the known error's measurements of such crystals are too, a shift tells as much of that top as of the atom's charge. Counted from the Fermi level, as most spectra are, the line would lie higher by up to that top's real distance from the conduction band. The top is r²SCAN's, whose error differs between kinds of state, so a small shift between two crystals with unlike tops may be the functional's.", "A positive shift is a higher binding energy than the reference's. The initial-state part is from the level's depth in the ground state, and the screening part is positive where the hole is screened less well than in the reference. Satellites, vibrations and surfaces are left out.", "The reference was calculated at its measured structure.", "The remaining notes are on the crystal's structure and ground state.", "r²SCAN can choose the wrong magnetic order, or give one to a crystal that really has none."], "caution": "Some of these results are doubtful; see the notes after them.", "structure": {"origin_choice": 2, "cell": {"a": 4.046, "b": 10.249, "c": 3.524}, "sites": [["Ca", "2a", 0.25, 0.25, 0.1164], ["Cu", "4e", 0.25, 0.5846, 0.377], ["O", "2b", 0.25, 0.75, 0.1526], ["O", "4e", 0.25, 0.0844, 0.5908]], "relaxed_in": "r²SCAN", "starting_structure": "a calculated one from the Materials Project"}, "values": {"binding_energy_from_the_valence_band_top_eV": 931.51, "binding_energy_shift_eV": -1.19, "initial_state_part_eV": -0.24, "screening_part_eV": -0.95, "counted_from": "the valence band's top", "reference_counted_from": "the Fermi level"}, "ground_state": {"method": "r²SCAN", "program": "our DFT code", "energy_above_hull_meV_per_atom": 36, "magnetic_order": "antiferromagnetic"}, "notes_on_the_results": {"notes": ["Divalent Cu's line probably comes out about 2 eV too low, so even the shift's sign may be wrong.", "The spins were started in the crystal's antiferromagnetic order. The reference, copper, is calculated with no moments allowed, so any shift includes what the moments themselves do. The calculated moment on Cu, if it is real, would split the line into a multiplet. That is left out, since the level is averaged over both spins, so a spectrum's tallest peak may lie elsewhere. The hole changes its atom's valence moment from 0.5 to 0.0 μB. A real line then has satellites, and this is the energy of its best screened part.", "In r²SCAN, whose gaps are usually too narrow, the hole pulls an empty level down to the valence band, and electrons fall into it. That makes the energy less sure than usual. With the core electron taken out, the supercell's charge then spreads through that band, and a point charge's correction for its periodic images doesn't apply. So the energy is a neutral supercell's, in which the core electron stays, and which has no such correction. That stands for photoemission with the lowered level filled, since taking an electron from the valence band's top, far from the hole, costs nothing on this scale. If a real hole pulls such a level down too, its line has satellites, and this is the energy of its best screened part.", "The level's depth is from the crystal's own cell, and the screening part from two runs of the supercell with the same settings, with the hole and without. There the hole's atom is a species of its own, and the others may have softer PAW files. The neutral supercell was run beside a charged one, and is taken since its energy is lower than that one's with the correction. Its valence band's top is placed by a further run of the crystal's own cell, with the other atoms' PAW files.", "The remaining notes are on the crystal's structure and ground state.", "An estimate puts this formula's other structure higher. It rests on a stored DFT result in VASP's r²SCAN, shifted by a fit to the scale of our DFT code's r²SCAN. Only the shift depends on a structure that a learned potential relaxed.", "Without a U, the gap in r²SCAN of a compound with moments on an open d shell can be several times too narrow."]}, "run_times": {"this_property": ["Our DFT code, PBEsol+U DFPT permittivity and Born charges with their ground state (24 atoms, 112 k-points, further k-points of its own for the field's response, spin-polarised): 2.7 min on 16 vCPUs (AMD EPYC).", "pydefect, image-charge correction: 2 s on 4 vCPUs (AMD EPYC).", "Its runs, timed or not, include those on its reference."]}}